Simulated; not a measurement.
{"formula": "Pt7Bi", "space_group": "Fm-3m", "property": "optical response and colour of a metal", "method": {"name": "r²SCAN", "program": "dft", "known_error": "In our tests on 21 metals, its reflectance near 633 nm missed the measured one by 4 percentage points in the median, but by 19 to 28 in copper, TiN and AuAl₂, and in an earlier test by 38 in VN."}, "notes": ["The spectrum is that of independent particles, without local fields or spin–orbit coupling. The free electrons' damping isn't calculated, but taken as 0.1 eV. The transitions between bands are smeared by 0.1 eV, and their lifetimes, which would smooth peaks and dips, are left out.", "A reflectance is a flat surface's at normal incidence, and the colour is that of its mirror reflection in daylight. They and ε are means over polarisations. The film is free-standing and has that mean ε, and the sunlight is AM1.5G. The sphere is far smaller than the wavelength, and a value for a range is a mean over photon energy. The dip is the lowest clear local minimum from 390 to 750 nm, and its place is only rough.", "The lowest plasmon is taken as the first energy at which ε₁ rises through zero with an ε₂ under 2, or under 5 if that zero is sharp. The strongest peak of energy loss can lie far higher. Over 8 eV ε₁ often grazes zero, so the plasmon can be many eV wide, and another zero could have counted. Its energy hasn't been tested against measurement."], "structure": {"cell": {"a": 8.06}, "sites": [["Pt", "4a", 0, 0, 0], ["Pt", "24d", 0, 0.25, 0.25], ["Bi", "4b", 0.5, 0.5, 0.5]], "relaxed_in": "r²SCAN", "starting_structure": "a calculated one from the Open Quantum Materials Database"}, "values": {"unscreened_plasma_energy_of_free_electrons_eV": 3.85, "lowest_plasmon_eV": 23.2, "interband_onset_eV": null, "reflectance_percent": {"450 nm": 58, "550 nm": 58, "633 nm": 60, "650 nm": 60}, "permittivity_at_633_nm": {"ε1": -4.8, "ε2": 22}, "dip_in_reflectance": {"wavelength_nm": 480, "reflectance_percent": 56}, "interband_ε2": {"0.5 eV": 158, "0.75 eV": 116, "1 eV": 62, "1.25 eV": 41, "1.5 eV": 29, "2 eV": 23, "3 eV": 18, "5 eV": 6.7}, "plasmonic_quality_−ε1/ε2_at_633_nm": 0.21, "colour_CIELAB": {"L*": 81, "a*": 2, "b*": 1, "C*": 2}, "sunlight_absorbed_by_an_opaque_piece_percent": 32, "daylight_through_a_10_nm_film_percent": 21, "absorption_of_a_small_sphere_in_water_um2_per_um3": {"400 to 700 nm": 13, "700 to 1350 nm": 3.6}, "mean_interband_ε2_from_800_to_2500_nm": 76}, "ground_state": {"method": "r²SCAN", "program": "dft", "energy_above_hull_meV_per_atom": 70, "magnetic_order": "none"}, "notes_on_the_results": {"notes": ["The mean ε₁ first rises through zero at 0.45 eV, but with an ε₂ of 173 that is too damped to count as a plasmon. The lowest zero that is sharp, or has little loss, is the plasmon at 23.20 eV.", "The mean ε₂ of the transitions between bands is already over 1 at 0.3 eV, the lowest energy that is looked at, so no onset is given. A clear window, in which it stays under 1 just above the plasmon, is looked for only where the plasmon lies under 5 eV.", "The absorption of a small sphere of it in water has no strong, clear peak between 0.5 and 5 eV, but rises to 75 μm² per μm³ by 5 eV. The sphere's plasmon needs ε₁ near −3.5 and a small ε₂."]}, "run_times": {"this_property": ["r²SCAN single point with independent-particle optics (8 atoms, 8×8×8 k-mesh, 147 bands, k·p interpolation between the k-points): 49 s on 4 vCPUs (AMD EPYC)."]}}